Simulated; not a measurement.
{"formula": "CsBr", "space_group": "Pm-3m", "property": "the optical frequencies, with the atoms that move in each", "method": {"name": "lattice dynamics at Γ, starting from the crystal as relaxed in rev-vdW-DF2", "program": "VASP 6.6.1", "run_in": "rev-vdW-DF2", "as_run": ["VASP calculated the vibrations at Γ from displacements in rev-vdW-DF2, for the relaxed crystal."], "in_general": "The harmonic frequencies at the zone centre of the primitive cell are calculated in the ground state's own method and magnetic order, for a metal or an insulator. They leave out the longitudinal shift, anharmonicity and the rest of the zone, so they can't show that a crystal is stable. Against 15 or more crystals' measurements, r²SCAN's and HSE06's highest frequency was typically 2 or 3% off, more if soft. Our DFT code gives the force constants, or VASP the forces on displaced atoms, from which our own scripts take them. The scripts impose the crystal's symmetry and the acoustic sum rule, and find the modes."}, "notes": ["VASP calculated the vibrations at Γ from displacements in rev-vdW-DF2, for the relaxed crystal."], "structure": {"cell": {"a": 4.272}, "sites": [["Cs", "1a", 0, 0, 0], ["Br", "1b", 0.5, 0.5, 0.5]], "relaxed_in": "rev-vdW-DF2", "starting_structure": "a measured one from the Crystallography Open Database"}, "values": {"lowest_optical_vibration_at_Γ_in_cm⁻¹": 74, "highest_vibration_at_Γ_without_the_longitudinal_shift_in_cm⁻¹": 74}, "notes_on_the_results": {"notes": ["Optical vibrations at Γ in cm⁻¹: 74 (×3). Its kinetic energy is 62% Br and 38% Cs. In a polar crystal these are the transverse frequencies.", "Each element's frequency in cm⁻¹, if one of its atoms moved in every primitive cell, all in step, with the other atoms held, as a root mean square over sites and directions: Cs 45 and Br 59. The root mean square of all the frequencies at Γ, with the three acoustic ones as zero, is 52 cm⁻¹."]}, "run_times": {"this_calculation": ["VASP, rev-vdW-DF2 forces in one displaced cell for Γ phonons, 2 runs (2 atoms, 108 k-points): 22 to 35 s each on 16 vCPUs."]}}